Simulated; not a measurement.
{"step": "Ti(CH3CH(CH3)O)* → Ti* + CH3CH(CH3)O*", "face": "TiN(100)", "about": "Part of a network of reactions for the thermal atomic layer deposition of TiN on itself. The slab was cut from the crystal at rev-vdW-DF2's lattice (a = 4.230 Å), and is 6.4 Å thick, with its lowest 50% of atoms held and N and Ti outermost. In rev-vdW-DF2 it had the lowest surface energy of 6 endings with the film's own formula, of 6 low-index faces that aren't polar, each in its smallest cell. In rev-vdW-DF2's tests of this slab with Cl, CO and an adatom, a finer k-mesh than the energies' moved an energy of adsorption by up to 0.03 eV (1.4%), a wider cell (where the site was the same) by 0.010 eV (0.5%), and more held layers by 0.12 eV (6.2%), where the percentages are of those energies' mean size. Its low work function can bring the program's warning of density in the vacuum, but 7.5 Å more vacuum moved the energies of NH₃, NH₂ and Br by under 0.001 eV (0.1% of their binding). Vibrations are taken on a rigid slab, so by the reduced mass the stretch of a bond to one of its N, other than H's, can be a quarter or more too low.", "method": "Plane-wave PAW DFT in our DFT code. rev-vdW-DF2 made the structures and vibrations, from starts that learned potentials proposed, and r²SCAN+rVV10, optB88-vdW and RPBE are single points on those structures. optB88-vdW is close kin to rev-vdW-DF2, so their agreement shows little, and RPBE has no dispersion, so it binds large fragments too weakly. A star marks what is adsorbed. Each fragment is alone in its cell on a clean face, where a film that grows is crowded and rough. Energies are electronic, with no zero-point energy unless they say so. The slab is Ti48N48, with its lowest 48 atoms held, in a cell of 1.07 nm² by 25 Å, with a dipole correction. Its k-mesh is 2×2 shifted for structures and 3×3 for energies, which are extrapolated from a Gaussian smearing of 0.2 eV. Each energy had a search for lower electronic states. rev-vdW-DF2's also tested for a magnet, and the other methods have spin only where it found one. Wavenumbers are with the slab held still, so by the reduced mass the stretch of a bond to one of its atoms is too low, by up to about half where that atom is much the lighter. Reactants and products are each at their lowest found, and apart, from runs that aren't among those timed here. Atoms count as bonded within 1.22 times the sum of their covalent radii plus 0.1 Å, and hollows of different stacking aren't told apart.", "search": "The learned potential PET-MAD began 18 scans and 40 guesses with the bonds half made, and refined the lowest, which it also tried at 24 other places. Another learned potential climbed from 32 copies of the lowest tops. DFT tried 1 of the lowest paths, and a lower one may exist. Moves between sites and conformers are taken to be faster than the step. One calculator jumped between all these structures, which is the likely cause of any warning on its trajectory's energy.", "known_errors": ["Against 15 barriers of small molecules on Ru, Rh, Ir and NiAl, derived from measurements (three are those of functionals that match molecular beams, one of them RPBE), the mean absolute error was 0.41 eV (46% of the mean size) in rev-vdW-DF2, 0.50 (55%) in r²SCAN+rVV10, 0.35 (39%) in optB88-vdW and 0.16 (18%) in RPBE. On average rev-vdW-DF2 put the 7 from the gas 0.56 eV (77%) too low, the 5 splittings on the surface 0.29 eV (31%) too low and the 3 recombinations 0.28 eV (22%) too high. In rev-vdW-DF2, 29 differences between them of over 0.2 eV (0.87 on average) were 58% off, and 86% had the right sign. So rev-vdW-DF2 missed our pass mark (0.2 eV and 25%, with differences under 50% off and 85% right in sign). RPBE met it. Trends between faces are barely tested. No measured case had a halogen, a precursor or a large ligand, or was on Mo or a silicide.", "In all 26 whole reactions that were checked against tabulated enthalpies (of metal halides, carbonyls and RuO₄), all four methods put the way from the gaseous precursor to the film too far uphill, by a mean 1.6 to 1.9 eV a molecule (47% to 57% of the mean size). Their spread doesn't show this error, and how it's shared among the steps is unknown.", "A random 162 steps were searched again on PET-MAD alone, about three times as hard and from another seed. In rev-vdW-DF2 its top was over 0.1 eV lower (about 14% of a typical barrier) in 24, and that much higher in 11. Only 10 of the lower ones were converged saddles that lead to the products, and those were at most 0.5 eV lower.", "As a test of the program alone, VASP made r²SCAN+rVV10 single points on the same structures for 1099 steps of smaller fragments without spin. Its barriers differed from our DFT code's by a mean 0.004 eV (0.6% of their mean size), and by at most 0.03."], "outcome": "The top is a saddle that was converged on DFT's forces, with a negative curvature along its mode. DFT relaxations from its two sides gave the structures before and after it. Those could stop at 0.05 eV/Å, so either may be a shelf and no true minimum.", "top_above_the_reactants_eV": {"rev-vdW-DF2": 1.44, "r²SCAN+rVV10": 1.58, "optB88-vdW": 1.39, "RPBE": 1.48, "range": "0.19 eV, 13% of their mean size (0.19 eV without RPBE)"}, "reaction_energy_eV": {"rev-vdW-DF2": 1.17, "r²SCAN+rVV10": 1.44, "optB88-vdW": 1.17, "RPBE": 1.15, "range": "0.29 eV, 24% of their mean size (0.27 eV without RPBE)", "signs": "agree"}, "rates": {"about": "By transition-state theory, at kT/h over the highest in free energy of the top and the two sides, with no tunnelling, diffusion or count of equivalent paths. Where two fragments meet, a constant is per site, and is to be multiplied by both coverages. The adsorbate's atoms vibrate harmonically on a rigid slab, with imaginary modes and those under 50 cm⁻¹ raised to that, which understates the entropy of what is loosely bound.", "°C": [200, 300, 400], "forward": {"rev-vdW-DF2_zero_point_change_to_the_top_eV": -0.02, "rev-vdW-DF2_prefactor_over_the_top_at_300_°C_per_s": "2.5e+12", "log10_rate_constant_per_s": {"rev-vdW-DF2": [-2.8, -0.1, 1.8], "r²SCAN+rVV10": [-4.2, -1.3, 0.7], "optB88-vdW": [-2.2, 0.3, 2.1], "RPBE": [-3.2, -0.4, 1.5], "range": [2.0, 1.6, 1.4], "range_without_RPBE": [2.0, 1.6, 1.4]}}, "backward": {"rev-vdW-DF2_zero_point_change_to_the_top_eV": -0.01, "rev-vdW-DF2_prefactor_over_the_top_at_300_°C_per_s": "2.8e+12", "log10_rate_constant_per_s": {"rev-vdW-DF2": [9.7, 10.2, 10.5], "r²SCAN+rVV10": [11.1, 11.3, 11.5], "optB88-vdW": [10.2, 10.6, 10.9], "RPBE": [9.1, 9.7, 10.1], "range": [2.0, 1.6, 1.4], "range_without_RPBE": [1.4, 1.1, 1.0]}}}, "in_rev-vdW-DF2": {"apart": {"Ti(CH3CH(CH3)O)*": "Ti to 1 N and 4 Ti; O to 1 Ti", "Ti*": "Ti to 2 N and 2 Ti", "CH3CH(CH3)O*": "O to 1 Ti"}, "along_the_path": {"before": {"eV_against_the_top_on_the_structures_mesh": -1.45, "parting_Ti1–O12_Å": 1.9, "bonded": "Ti to 1 N and 4 Ti; O to 1 Ti"}, "top": {"eV_against_the_top_on_the_structures_mesh": 0.0, "parting_Ti1–O12_Å": 4.05, "bonded": "Ti to 1 N and 4 Ti; O to 1 Ti"}, "after": {"eV_against_the_top_on_the_structures_mesh": -0.22, "parting_Ti1–O12_Å": 4.75, "bonded": "Ti to 1 N and 4 Ti; O to 1 Ti"}}, "at_the_top": {"bonds_to_the_slab_Å": {"Ti1–N(s)": [1.89], "Ti1–Ti(s)": [2.6, 2.61, 3.36, 3.37], "O12–Ti(s)": [1.85]}, "own_bonds_Å": {"C2–C6": 1.53, "C6–C8": 1.53, "C6–O12": 1.4}, "bader_charge_e": -0.05, "bader_charges_e": {"Ti1": 0.56, "C2": 0.02, "C6": 0.58, "C8": 0.01, "O12": -1.11}, "work_function_eV": {"clean": 3.17, "with_it": 3.06}, "d_band_centre_of_the_bonded_atoms_when_clean_eV": 0.79, "moment_of_the_cell_μB": 0.64, "largest_move_of_a_slab_atom_Å": 0.36, "wavenumbers_cm-1": "80i 50 72 81 139 144 151 244 279 300 333 405 425 484 817 884 895 969 1095 1121 1136 1308 1314 1320 1340 1418 1431 1435 1452 2844 2889 2918 2973 2982 3001 3011", "structure_Å": "Ti1 0.00 0.00 1.76; C2 -3.83 2.01 3.42; H3 -4.53 1.81 2.60; H4 -4.40 2.01 4.37; H5 -3.09 1.20 3.46; C6 -3.14 3.36 3.20; H7 -2.48 3.56 4.07; C8 -4.15 4.51 3.11; H9 -4.91 4.29 2.33; H10 -3.65 5.45 2.87; H11 -4.70 4.63 4.06; O12 -2.33 3.31 2.06; Ti(s) 1.09 -2.58 -0.12; Ti(s) 0.28 1.76 -0.13; Ti(s) 2.79 -0.02 -0.11; Ti(s) -1.53 -0.97 -0.12; N(s) 0.63 -0.43 0.03; Ti(s) -2.26 3.29 0.21"}}, "run_times": ["a search for a fragment's poses with the learned potential PET-MAD (108 atoms): 601 s on 16 vCPUs (AMD EPYC).", "a search for a step's saddles with the learned potential PET-MAD (108 atoms): 2,104 s on 16 vCPUs (Intel Xeon).", "rev-vdW-DF2 search for a saddle and its ends in our DFT code, with the learned potential PET-MAD choosing the steps, 2 runs (108 atoms): 364 to 4,004 s each on 16 vCPUs (Intel Xeon).", "rev-vdW-DF2 relaxation of a slab in our DFT code (96 atoms): 72 s on 16 vCPUs (Intel Xeon).", "rev-vdW-DF2 single point on a slab in our DFT code, with a search for lower electronic states, 2 runs (96 atoms): 53 to 339 s each on 16 vCPUs (AMD EPYC, Intel Xeon).", "r²SCAN+rVV10 single point on a slab in our DFT code, with a search for lower electronic states (96 atoms): 141 s on 16 vCPUs (AMD EPYC).", "optB88-vdW single point on a slab in our DFT code, with a search for lower electronic states (96 atoms): 53 s on 16 vCPUs (AMD EPYC).", "RPBE single point on a slab in our DFT code, with a search for lower electronic states (96 atoms): 125 s on 16 vCPUs (Intel Xeon).", "searches for saddles and their ends with a learned potential, and not DFT (108 atoms): 23 s on one shared H100.", "rev-vdW-DF2 single point on a slab in our DFT code, with a search for lower electronic states (108 atoms): 331 s on 32 vCPUs (AMD EPYC).", "r²SCAN+rVV10 single point on a slab in our DFT code, with a search for lower electronic states (108 atoms): 1,070 s on 32 vCPUs (Intel Xeon).", "optB88-vdW single point on a slab in our DFT code, with a search for lower electronic states (108 atoms): 297 s on 32 vCPUs (AMD EPYC).", "RPBE single point on a slab in our DFT code, with a search for lower electronic states (108 atoms): 397 s on 32 vCPUs (Intel Xeon).", "rev-vdW-DF2 force constants of an adsorbate by finite differences in our DFT code, 2 runs (108 atoms): 2,550 to 3,064 s each on 16 vCPUs (Intel Xeon)."]}